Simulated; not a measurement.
{"formula": "CsTmZnTe3", "space_group": "Cmcm", "property": "Bader charges", "method": {"name": "r²SCAN+rVV10, with Bader's analysis of the density", "program": "our DFT code", "known_error": "In our tests on ten compounds of lanthanides with 4f in the core, our DFT code's charge on the lanthanide was 0.03 to 0.08 e higher than VASP's, and no other element's differed by more."}, "notes": ["Sites are numbered by element in the order of the structure's list, and are given only where an element's atoms differ by 0.05 e or more.", "A Bader charge is not an oxidation state: in a salt it's usually smaller, and in an alloy it also counts how the atoms share the space.", "Our own script averages the atoms' charges, and gives any maximum of the density on a bond between two like atoms of a non-metal or metalloid to those atoms.", "The values leave out spin–orbit coupling.", "The remaining notes are on the crystal's structure and ground state.", "Tm is calculated as trivalent, with its 4f electrons held in the core, so their moment and levels are left out. Its PAW file is pslibrary's, regenerated with an added f projector that was set by agreement with VASP.", "Tm's empty 4f level may really lie below the conduction band, and narrow the gap.", "The gap in r²SCAN+rVV10 is typically 20 to 30% too narrow, by our tests.", "With spin–orbit coupling a gap in r²SCAN+rVV10 is usually too narrow, so it needn't be nearer the real one than the gap without.", "The ground state's values with spin–orbit coupling are our DFT code's without it, plus the changes that VASP finds in r²SCAN, since our DFT code can't add it with our PAW files that hold 4f electrons in the core."], "caution": "The crystal's structure or ground state is in some doubt; see the notes after the results.", "structure": {"cell": {"a": 4.346, "b": 16.742, "c": 11.509}, "sites": [["Cs", "4c", 0, 0.2549, 0.25], ["Tm", "4a", 0, 0, 0], ["Zn", "4c", 0, 0.5401, 0.25], ["Te", "4c", 0, 0.9419, 0.25], ["Te", "8f", 0, 0.3784, 0.5547]], "relaxed_in": "r²SCAN+rVV10", "starting_structure": "a measured one from the Crystallography Open Database"}, "values": {"mean_charges_e": {"Cs": 0.78, "Tm": 1.81, "Zn": 0.53, "Te": -1.04}, "charges_of_unlike_sites_e": {"Te1": -1.0, "Te2": -1.06}, "mean_basin_volumes_Å3": {"Cs": 38.8, "Tm": 16.3, "Zn": 16.2, "Te": 46.0}}, "ground_state": {"method": "r²SCAN+rVV10", "program": "our DFT code", "energy_above_hull_meV_per_atom": 0, "magnetic_order_without_4f_moments": "none"}, "notes_on_the_results": {"notes": ["The remaining notes are on the crystal's structure and ground state.", "The ground state's band edges weren't searched for again with spin–orbit coupling, so its gap with that may be too wide."]}, "run_times": {"this_property": ["Our DFT code, r²SCAN+rVV10 single point with Bader charges (12 atoms, 120 k-points): 51 s on 4 vCPUs (AMD EPYC)."]}}